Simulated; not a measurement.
{"formula": "SnGeTe2", "space_group": "R-3m", "property": "quasiparticle band gap", "method": {"name": "G₀W₀ from HSE06, without phonons or spin–orbit coupling", "program": "dft", "known_error": "In our tests on six crystals whose gaps in r²SCAN are too narrow to start from, G₀W₀ from HSE06 without spin–orbit coupling was 0.1 to 0.5 eV wider than the measured gap."}, "notes": ["Spin–orbit coupling on Sn and Te can narrow the gap by tenths of an eV or more where their p or d states form a band edge, above all a degenerate one.", "The DFT code gives the quasiparticle levels, and our own scripts extrapolate them in plane waves and k-points and interpolate them onto a denser mesh of k-points.", "Coordinates of k are in the reciprocal axes of the conventional cell."], "caution": "Some of these results are doubtful; see the notes after them.", "values": {"band_gap_eV": 0.42, "gap_type": "indirect, but nearly direct", "valence_top_at": "Γ", "conduction_bottom_at": "zone-boundary point k = (0, 0.5, 1)", "least_direct_gap_eV": 0.45, "least_direct_gap_at": "Γ", "numerical_error_eV": 0.07, "quasiparticle_weight_at_valence_top": 0.78, "quasiparticle_weight_at_conduction_bottom": 0.78, "gap_between_the_same_states_in_HSE06_eV": 0.43, "gap_between_the_same_states_with_bare_exchange_eV": 3.4, "band_gap_with_spin_orbit_eV": null}, "structure": {"cell": {"a": 4.337, "c": 21.304}, "sites": [["Sn", "3a", 0, 0, 0], ["Ge", "3b", 0, 0, 0.5], ["Te", "6c", 0, 0, 0.2443]], "relaxed_in": "r²SCAN+rVV10", "starting_structure": "a calculated one from the Alexandria database"}, "ground_state": {"method": "r²SCAN+rVV10", "program": "dft", "energy_above_hull_meV_per_atom": 36, "band_gap_eV": 0.18, "band_gap_with_spin_orbit_eV": 0.0, "magnetic_order": "none"}, "notes_on_the_results": {"notes": ["Other k-points, in another valley or along a flat band, lie so near an edge in energy that whether the gap is direct is too close to tell. Taken at face value, the conduction band is 0.03 eV higher at Γ than at the zone-boundary point k = (0, 0.5, 1).", "On 108 k-points, with the screening and the empty bands cut off at 100 eV, G₀W₀'s gap is an unconverged 0.33 eV. Extrapolating the mesh, from 49 and 108 points, changes that by −0.05 eV. Extrapolating the basis, by runs with harder PAW files and cutoffs of up to 400 eV on a coarser mesh, and by a remainder that is fitted to higher cutoffs in small cells, changes it by +0.14 eV. The numerical error is about ±0.07 eV, mostly from the basis.", "The gap with spin–orbit coupling isn't given as a value. The coupling leaves r²SCAN with little or no gap. Adding its shifts all the same would leave 0.21 eV, which may be far out."]}, "run_times": {"this_property": ["G₀W₀@HSE06 quasiparticle energies with their ground state, 2 runs (4 atoms, 293 bands, 100 eV screening cutoff): 10 s (4 k-points) and 27 s (49 k-points) on 4 vCPUs (AMD EPYC).", "G₀W₀@HSE06 quasiparticle energies with their ground state, 4 runs (4 atoms): from 17 s (4 k-points, 1,135 bands, 260 eV screening cutoff) to 42 s (4 k-points, 2,136 bands, 400 eV screening cutoff) on 16 vCPUs (AMD EPYC), summing to 1.8 min.", "r²SCAN+rVV10 single point with band energies (4 atoms, 196 k-points, bands at 21 k-points): 6 s on 4 vCPUs (AMD EPYC).", "r²SCAN single point, 2 runs (4 atoms): 4 s (108 k-points) and 6 s (392 k-points) on 4 vCPUs (AMD EPYC).", "r²SCAN single point with band energies, 4 runs (4 atoms, 196 k-points): from 4 s (bands at 18 k-points) to 6 s (bands at 37 k-points) on 4 vCPUs (AMD EPYC), summing to 21 s.", "r²SCAN+SOC single point with band energies (4 atoms, 108 k-points, with a search for the band edges over many further k-points): 9 s on 16 vCPUs (AMD EPYC).", "Together these used 36 vCPU-minutes."]}}